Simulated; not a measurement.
{"fragment": "Al(C2H5)2Cl", "formula": "AlC4H10Cl", "face": "η₂-CuAl(001)", "about": "Part of a network of reactions for the thermal atomic layer deposition of CuAl on itself. The slab was cut from the crystal at rev-vdW-DF2's lattice (a = 12.064, b = 4.085, c = 6.914 Å), and is 11.3 Å thick, with its lowest 70% of atoms held and Al and Cu outermost. That cell is monoclinic, with β = 124.9°. In rev-vdW-DF2 it had the lowest surface energy of 43 endings of 6 low-index faces that aren't polar, each in its smallest cell, at chemical potentials midway between those of the film's equilibria with its two neighbouring solids. In rev-vdW-DF2's tests of this slab with Cl, CO and an adatom, a finer k-mesh than the energies' moved an energy of adsorption by up to 0.02 eV (1.6%), a wider cell (where the site was the same) by 0.01 eV (1.1%), and more held layers by 0.05 eV (3.6%), where the percentages are of those energies' mean size. The film is taken to be this form of the crystal, though it may grow in another, or be amorphous.", "method": "Plane-wave PAW DFT. rev-vdW-DF2 made the structures and vibrations, from starts that learned potentials proposed, and r²SCAN+rVV10, optB88-vdW and RPBE are single points on those structures. optB88-vdW is close kin to rev-vdW-DF2, so their agreement shows little, and RPBE has no dispersion, so it binds large fragments too weakly. A star marks what is adsorbed. Each fragment is alone in its cell on a clean face, where a film that grows is crowded and rough. Energies are electronic, with no zero-point energy unless they say so. The slab is Al60Cu55, with its lowest 80 atoms held, in a cell of 1.23 nm² by 30 Å, with a dipole correction. Its k-mesh is 2×2 shifted for structures and 3×3 shifted for energies, which are extrapolated from a Gaussian smearing of 0.2 eV. Each energy had a search for lower electronic states. rev-vdW-DF2's also tested for a magnet, and the other methods have spin only where it found one. Free molecules and solids were relaxed in rev-vdW-DF2 too, in cells and meshes of their own, and each method has one cutoff for them and the slab. Atoms count as bonded within 1.22 times the sum of their covalent radii plus 0.1 Å, and hollows of different stacking aren't told apart. Wavenumbers are with the slab held still, so by the reduced mass the stretch of a bond to one of its atoms is too low, by up to about half where that atom is much the lighter.", "search": "The learned potential PET-MAD relaxed 112 starts, which were made by docking it at random sites. It then tried 96 changes to the lowest. Another learned potential relaxed 144 more starts. DFT relaxed 5 of the proposed structures.", "known_errors": ["Against 9 binding energies of H, O and small molecules on Ru, Rh and Ir, derived from measurements, the mean absolute error was 0.33 eV (29% of the mean size) in rev-vdW-DF2, 0.49 (43%) in r²SCAN+rVV10, 0.33 (29%) in optB88-vdW and 0.29 (25%) in RPBE. In rev-vdW-DF2, all of them were too strong. RPBE's error is mostly that of NH₃ and two alkanes, which it binds too weakly or not at all. In rev-vdW-DF2, 7 differences between them of over 0.2 eV (0.61 on average) were 25% off, and 100% had the right sign. So rev-vdW-DF2 missed our pass mark (0.2 eV and 25%, with differences under 50% off and 85% right in sign). Trends between faces are barely tested. No measured case had a halogen, a precursor or a large ligand, or was on Mo or a compound.", "In all 26 whole reactions that were checked against tabulated enthalpies (of metal halides, carbonyls and RuO₄), all four methods put the way from the gaseous precursor to the film too far uphill, by a mean 1.6 to 1.9 eV a molecule (47% to 57% of the mean size). Their spread doesn't show this error, and how it's shared among the steps is unknown.", "A random 75 early fragments were searched again, about three times as hard and from another seed. In rev-vdW-DF2 that found a state over 0.1 eV lower (3% of a mean formation energy) in 6 of them, by at most 0.8 eV. The larger ones among them had had about 50 to 65 starts on PET-MAD, where later ones have 112."], "first_starts_that_became_something_else_on_PET-MAD": {"Al(C2H5)2* + Cl*": 1}, "adsorption_energy_eV": {"reaction": "Al(C2H5)2Cl(g) → Al(C2H5)2Cl*", "rev-vdW-DF2": -1.79, "r²SCAN+rVV10": -2.02, "optB88-vdW": -1.86, "RPBE": -0.71, "range": "1.31 eV, 82% of their mean size (0.23 eV without RPBE)", "signs": "agree"}, "formation_energy_eV": {"reaction": "Al(solid) + 4 CH4(g) + HCl(g) → Al(C2H5)2Cl* + 3.5 H2(g)", "rev-vdW-DF2": -0.07, "r²SCAN+rVV10": 0.0, "optB88-vdW": -0.36, "RPBE": 1.43, "range": "1.79 eV, 385% of their mean size (0.36 eV without RPBE)", "signs": "differ, but only by RPBE's"}, "desorption": {"about": "Whole, by detailed balance with an ideal gas, assuming that every collision sticks with no barrier, on 15 sites a nm². It may react sooner. The adsorbate's atoms vibrate harmonically on a rigid slab, with imaginary modes and those under 50 cm⁻¹ raised to that, which understates the entropy of what is loosely bound.", "°C": [200, 300, 400], "rev-vdW-DF2_zero_point_change_on_adsorbing_eV": 0.0, "free_energy_of_adsorption_at_10_Pa_eV": {"rev-vdW-DF2": [-0.41, -0.13, 0.14], "r²SCAN+rVV10": [-0.63, -0.36, -0.08], "optB88-vdW": [-0.47, -0.19, 0.08], "RPBE": [0.68, 0.95, 1.23]}, "log10_rate_constant_per_s": {"rev-vdW-DF2": [-0.5, 2.7, 4.9], "r²SCAN+rVV10": [-2.9, 0.7, 3.2], "optB88-vdW": [-1.2, 2.1, 4.4], "RPBE": [11.1, 12.2, 13.0], "range": [14.0, 11.5, 9.8], "range_without_RPBE": [2.4, 2.0, 1.7]}}, "in_rev-vdW-DF2": {"bonded": "Al to 2 Al and 1 Cu; C to 1 Al; Cl to 1 Al", "bonds_to_the_slab_Å": {"Al1–Cu(s)": [2.38], "Al1–Al(s)": [2.68, 3.1], "C2–Al(s)": [2.24], "Cl16–Al(s)": [2.38]}, "own_bonds_Å": {"Al1–C2": 2.16, "C2–C5": 1.54, "Al1–C9": 1.97, "C9–C12": 1.54, "Al1–Cl16": 2.38}, "bader_charge_e": -0.34, "bader_charges_e": {"Al1": 2.08, "C2": -0.87, "C5": 0.03, "C9": -0.64, "C12": 0.03, "Cl16": -0.88}, "work_function_eV": {"clean": 4.09, "with_it": 3.95}, "d_band_centre_of_the_bonded_atoms_when_clean_eV": -3.45, "largest_move_of_a_slab_atom_Å": 0.24, "wavenumbers_cm-1": "43 52 69 74 91 107 120 126 152 174 190 220 249 261 276 315 390 467 595 613 873 900 930 939 980 983 1161 1171 1193 1214 1357 1365 1371 1393 1440 1441 1445 1451 2853 2864 2908 2912 2927 2946 2964 2978 2980 3013", "poses_and_their_eV_above_it_on_the_structures_mesh": [["Al to 2 Al and 1 Cu; C to 1 Al; Cl to 1 Al", 0.0], ["Al to 2 Al and 1 Cu; C to 1 Al; Cl to 1 Al", 0.03], ["Al to 2 Al and 1 Cu; C to 1 Al; Cl to 1 Al", 0.06], ["Al to 2 Al and 1 Cu; C to 1 Al; Cl to 1 Al", 0.1]], "structure_Å": "Al1 0.00 0.00 2.12; C2 2.12 0.36 2.36; H3 2.88 0.96 1.81; H4 1.69 1.18 2.99; C5 2.82 -0.68 3.25; H6 3.31 -1.45 2.64; H7 2.11 -1.19 3.91; H8 3.59 -0.21 3.88; C9 -0.65 -1.00 3.69; H10 -0.15 -1.99 3.72; H11 -0.35 -0.48 4.62; C12 -2.18 -1.20 3.67; H13 -2.71 -0.23 3.64; H14 -2.54 -1.75 4.55; H15 -2.50 -1.76 2.77; Cl16 -0.90 2.18 2.41; Cu(s) -0.61 -0.49 -0.12; Al(s) -1.60 1.79 0.17; Al(s) 1.87 -0.25 0.22"}, "run_times": ["a search for a fragment's poses with the learned potential PET-MAD (131 atoms): 1,820 s on 16 vCPUs (Intel Xeon).", "relaxations with a learned potential, and not DFT (131 atoms): 21 s on one shared H100.", "rev-vdW-DF2 relaxation of a slab, 6 runs (115 to 131 atoms): 109 to 509 s each on 16 vCPUs (AMD EPYC, Intel Xeon).", "rev-vdW-DF2 single point on a slab, with a search for lower electronic states, 3 runs (115 to 131 atoms): 36 to 633 s each on 16 vCPUs (AMD EPYC, Intel Xeon).", "r²SCAN+rVV10 single point on a slab, with a search for lower electronic states, 2 runs (115 to 131 atoms): 228 to 413 s each on 16 vCPUs (AMD EPYC, Intel Xeon).", "optB88-vdW single point on a slab, with a search for lower electronic states, 2 runs (115 to 131 atoms): 135 to 191 s each on 16 vCPUs (Intel Xeon).", "RPBE single point on a slab, with a search for lower electronic states, 2 runs (115 to 131 atoms): 52 to 85 s each on 16 vCPUs (AMD EPYC).", "rev-vdW-DF2 force constants of an adsorbate by finite differences in the DFT code, 3 runs (131 atoms): 742 to 1,396 s each on 16 vCPUs (AMD EPYC, Intel Xeon)."]}